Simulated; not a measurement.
{"formula": "Sr5Nb4O15", "space_group": "P-3c1", "property": "dielectric response", "method": {"name": "r²SCAN perturbation theory, at 0 K", "program": "dft", "known_error": "In our tests against measurements, in r²SCAN, electronic permittivities under 5, in transition metals' compounds, were typically 10% off (4 crystals), and static ones over 40 were from 6 to 130% too high, the largest worst (8, mostly measured at room temperature)."}, "notes": ["The indices and the reflectance, at normal incidence, hold well below the gap and above the vibrations, and the polarisability is by Clausius and Mossotti's relation. A single permittivity is a mean over directions, and the single index and the reflectance follow from the mean electronic permittivity. The principal indices are listed lowest first, and the birefringence is their spread.", "Tensors have x along a and y in the plane of a and b, and a Born tensor is that of the atom at its site's listed position, with a row for each direction of the field. An element's sites are numbered in the structure's order.", "The listed frequencies are harmonic, at Γ and transverse, with each degenerate set given once. Stability away from Γ wasn't calculated.", "The remaining notes are on the crystal's structure and ground state.", "In a wide-gap oxide of Ti, V, Nb, Ta, Mo or W, the gap in r²SCAN is typically 0 to 15% below the measured edge of absorption, by our tests."], "values": {"static_permittivity": 64.5, "electronic_permittivity": 4.49, "ionic_permittivity": 60.0, "refractive_index": 2.12, "principal_refractive_indices": [2.025, 2.163, 2.163], "birefringence": 0.137, "reflectance_below_the_gap": 0.129, "electronic_polarisability_Å3_per_formula_unit": 41.0, "static_permittivity_tensor": [[85.8, 0, 0], [0, 85.8, 0], [0, 0, 21.9]], "electronic_permittivity_tensor": [[4.68, 0, 0], [0, 4.68, 0], [0, 0, 4.1]], "born_charges_e": [{"site": "Sr1", "mean": 2.37, "tensor": [[2.67, 0, 0], [0, 2.67, 0], [0, 0, 1.78]]}, {"site": "Sr2", "mean": 2.93, "tensor": [[2.74, -0.08, 0], [0.08, 2.74, 0], [0, 0, 3.32]]}, {"site": "Sr3", "mean": 2.5, "tensor": [[2.7, -0.17, 0], [0.17, 2.7, 0], [0, 0, 2.1]]}, {"site": "Nb1", "mean": 5.91, "tensor": [[6.33, -0.24, 0], [0.24, 6.33, 0], [0, 0, 5.05]]}, {"site": "Nb2", "mean": 7.26, "tensor": [[7.93, 0.42, 0], [-0.42, 7.93, 0], [0, 0, 5.91]]}, {"site": "O1", "mean": -2.94, "tensor": [[-1.88, 0, 0], [0, -4.44, -1.92], [0, -1.59, -2.51]]}, {"site": "O2", "mean": -2.37, "tensor": [[-1.68, 0.38, 0.19], [0.44, -3.28, -0.66], [0.32, -0.84, -2.14]]}, {"site": "O3", "mean": -2.76, "tensor": [[-1.78, -0.12, -0.06], [-0.21, -4.13, -1.57], [-0.12, -1.44, -2.36]]}], "infrared_active_frequencies_cm-1": [52, 67, 82, 107, 118, 121, 134, 136, 145, 160, 180, 186, 215, 219, 241, 244, 256, 275, 276, 300, 319, 345, 374, 407, 410, 415, 435, 532, 566, 569, 595, 681, 682, 818, 849], "permittivity_that_each_adds": [6.07, 24.6, 2.69, 1.98, 1.63, 0.55, 9.34, 0.76, 0.18, 0.08, 0.05, 0.01, 0.21, 5.74, 1.11, 0.11, 0.64, 0.36, 0.16, 1.57, 0.27, 0.0, 0.0, 0.0, 0.02, 0.02, 0.0, 0.32, 0.66, 0.01, 0.56, 0.29, 0.05, 0.0, 0.0], "other_optical_frequencies_cm-1": [41, 64, 68, 92, 97, 102, 115, 117, 119, 127, 130, 131, 135, 145, 157, 163, 166, 176, 182, 184, 198, 200, 205, 221, 234, 236, 244, 249, 253, 270, 271, 290, 290, 308, 308, 316, 334, 362, 394, 402, 413, 420, 422, 428, 432, 434, 434, 532, 566, 568, 673, 673, 750, 787, 790, 819, 845, 847, 849], "highest_polar_longitudinal_frequency_cm-1": 851}, "measured": ["The measured static permittivity is 45.2, corrected for porosity from 40.0 at 93% density, at room temperature, by microwave dielectric resonance, on a polycrystal (Jawahar, thesis, 2002).", "A static permittivity can change greatly with temperature where a phonon is soft.", "Measured: static permittivity 40 (polycrystal, 93% dense, microwave resonator)."], "structure": {"cell": {"a": 5.672, "c": 22.955}, "sites": [["Sr", "2a", 0, 0, 0.25], ["Sr", "4d", "1/3", "2/3", 0.0297], ["Sr", "4d", "1/3", "2/3", 0.3583], ["Nb", "4c", 0, 0, 0.0906], ["Nb", "4d", "1/3", "2/3", 0.1972], ["O", "6f", 0.4568, 0, 0.25], ["O", "12g", 0.1024, 0.3321, 0.4444], ["O", "12g", 0.1198, 0.3322, 0.6539]], "relaxed_in": "r²SCAN", "starting_structure": "a measured one from the Crystallography Open Database"}, "ground_state": {"method": "r²SCAN", "program": "dft", "energy_above_hull_meV_per_atom": 0, "magnetic_order": "none"}, "notes_on_the_results": {"notes": ["Of the 60.0 that the ions add to the mean permittivity, 24.6 comes from the vibration at 67 cm⁻¹ (kinetic energy 60% O, 28% Sr and 12% Nb), 9.34 from that at 134 cm⁻¹ (60% Sr and 39% O) and 6.07 from that at 52 cm⁻¹ (44% Sr, 32% O and 24% Nb). The polar vibrations' mean frequency, weighted by what each adds and taken over inverse squares, is 81 cm⁻¹.", "The lowest optical vibration's kinetic energy is 34% Nb, 34% O and 32% Sr, and the highest one's 98% O.", "The structure's symmetry forbids piezoelectricity."]}, "run_times": {"this_property": ["r²SCAN DFPT Γ-point phonons, permittivity and Born charges with their ground state (48 atoms, 16 k-points, 128-point k-mesh for the field's response in a reduced basis): 15 min on 16 vCPUs (AMD EPYC)."]}}